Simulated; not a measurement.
{"formula": "Rb3CeSm3S8", "space_group": "R-3m", "property": "band gap", "method": {"name": "HSE06, without phonons or spin–orbit coupling", "program": "our DFT code", "known_error": "In our three tests on gaps that end in an empty f level, HSE06 without spin–orbit coupling lay 0 to 1.1 eV above the measured optical gap."}, "notes": ["Real 4f levels can lie within the gap, and absorb light below it.", "Coordinates of k are in the reciprocal axes of the conventional cell.", "The remaining notes are on the crystal's structure and ground state.", "Sm is calculated as trivalent, with its 4f electrons held in the core, so their moment and levels are left out. Its PAW file is pslibrary's, regenerated with an added f projector that was set by agreement with VASP.", "r²SCAN leaves the 4f electron of trivalent Ce at the Fermi level, which can make an insulator a metal. A partly filled 4f shell has several states in r²SCAN, and a calculation can end in one that is up to 0.1 eV per atom above the lowest. Sm's empty 4f level may really lie below the conduction band, and narrow the gap."], "caution": "The crystal's structure or ground state is in some doubt; see the notes after the results.", "structure": {"cell": {"a": 8.202, "c": 23.118}, "sites": [["Rb", "9d", 0.5, 0, 0.5], ["Ce", "3a", 0, 0, 0], ["Sm", "9e", 0.5, 0, 0], ["S", "6c", 0, 0, 0.268], ["S", "18h", 0.1628, 0.8372, 0.0636]], "relaxed_in": "r²SCAN+rVV10", "starting_structure": "a calculated one from the Alexandria database"}, "values": {"band_gap_eV": 2.53, "gap_type": "indirect", "valence_top_at": "Γ", "conduction_bottom_at": "zone-boundary point k = (0, 0, 1.5)", "least_direct_gap_eV": 2.59, "least_direct_gap_at": "zone-boundary point k = (0, 0.5, 1)"}, "ground_state": {"method": "r²SCAN+rVV10", "program": "our DFT code", "energy_above_hull_meV_per_atom": 27, "band_gap_eV": 1.46, "magnetic_order_without_the_4f_moments_of_Sm": "none"}, "notes_on_the_results": {"notes": ["The remaining notes are on the crystal's structure and ground state.", "Its Ce comes out tetravalent, with no moment, which is doubtful in a compound without N, O, F or Cl: in our tests Ce was trivalent in all 30 such compounds that had a gap and a measured structure, though most of their formulas ask for that. So the real crystal, if it exists, may have moments on Ce, and then a narrower gap or none, whatever the method's usual error."]}, "run_times": {"this_property": ["Our DFT code, HSE06 single point with band energies (15 atoms, 50 k-points, bands at 3 k-points): 3.0 min on 16 vCPUs (Intel Xeon)."]}}